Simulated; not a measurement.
{"step": "CH3C(O)CC(CH)O* → CH2C(O)CC(CH)O* + H*", "face": "Ir(211)", "about": "Part of a network of reactions for the thermal atomic layer deposition of Ir on itself. The slab was cut from the crystal at rev-vdW-DF2's lattice (a = 3.859 Å), and is 8.5 Å thick, with its lowest 50% of atoms held. It has (111) terraces three atoms wide, between (100) steps. In rev-vdW-DF2's tests of this slab with Cl, CO and an adatom, a finer k-mesh than the energies' moved an energy of adsorption by up to 0.008 eV (0.4%), a wider cell (where the site was the same) by 0.009 eV (0.5%), and more held layers by 0.02 eV (1.2%), where the percentages are of those energies' mean size.", "method": "Plane-wave PAW DFT in our DFT code. rev-vdW-DF2 made the structures and vibrations, from starts that learned potentials proposed, and r²SCAN+rVV10, optB88-vdW and RPBE are single points on those structures. optB88-vdW is close kin to rev-vdW-DF2, so their agreement shows little, and RPBE has no dispersion, so it binds large fragments too weakly. A star marks what is adsorbed. Each fragment is alone in its cell on a clean face, where a film that grows is crowded and rough. Energies are electronic, with no zero-point energy unless they say so. The slab is Ir72, with its lowest 36 atoms held, in a cell of 1.09 nm² by 25 Å, with a dipole correction. Its k-mesh is 2×2 shifted for structures and 3×3 shifted for energies, which are extrapolated from a Gaussian smearing of 0.2 eV. Each energy had a search for lower electronic states. rev-vdW-DF2's also tested for a magnet, and the other methods have spin only where it found one. Wavenumbers are with the slab held still, so by the reduced mass the stretch of a bond to one of its atoms is too low, by up to about half where that atom is much the lighter. Reactants and products are each at their lowest found, and apart, from runs that aren't among those timed here. Atoms count as bonded within 1.22 times the sum of their covalent radii plus 0.1 Å, and hollows of different stacking aren't told apart.", "search": "The learned potential PET-MAD began 18 scans and 40 guesses with the bonds half made, and refined the lowest, which it also tried at 24 other places. Another learned potential climbed from 32 copies of the lowest tops. DFT tried 3 of the lowest paths, and a lower one may exist. Moves between sites and conformers are taken to be faster than the step. One calculator jumped between all these structures, which is the likely cause of any warning on its trajectory's energy.", "known_errors": ["Against 15 barriers of small molecules on Ru, Rh, Ir and NiAl, derived from measurements (three are those of functionals that match molecular beams, one of them RPBE), the mean absolute error was 0.41 eV (46% of the mean size) in rev-vdW-DF2, 0.50 (55%) in r²SCAN+rVV10, 0.35 (39%) in optB88-vdW and 0.16 (18%) in RPBE. On average rev-vdW-DF2 put the 7 from the gas 0.56 eV (77%) too low, the 5 splittings on the surface 0.29 eV (31%) too low and the 3 recombinations 0.28 eV (22%) too high. In rev-vdW-DF2, 29 differences between them of over 0.2 eV (0.87 on average) were 58% off, and 86% had the right sign. So rev-vdW-DF2 missed our pass mark (0.2 eV and 25%, with differences under 50% off and 85% right in sign). RPBE met it. Trends between faces are barely tested. No measured case had a halogen, a precursor or a large ligand, or was on Mo or a silicide.", "A random 162 steps were searched again on PET-MAD alone, about three times as hard and from another seed. In rev-vdW-DF2 its top was over 0.1 eV lower (about 14% of a typical barrier) in 24, and that much higher in 11. Only 10 of the lower ones were converged saddles that lead to the products, and those were at most 0.5 eV lower.", "As a test of the program alone, VASP made r²SCAN+rVV10 single points on the same structures for 1099 steps of smaller fragments without spin. Its barriers differed from our DFT code's by a mean 0.004 eV (0.6% of their mean size), and by at most 0.03."], "outcome": "The top is a saddle that was converged on DFT's forces, with a negative curvature along its mode. DFT relaxations from its two sides gave the structures before and after it. Those could stop at 0.05 eV/Å, so either may be a shelf and no true minimum.", "top_above_the_reactants_eV": {"rev-vdW-DF2": 0.71, "r²SCAN+rVV10": 0.65, "optB88-vdW": 0.79, "RPBE": 0.91, "range": "0.26 eV, 34% of their mean size (0.14 eV without RPBE)"}, "reaction_energy_eV": {"rev-vdW-DF2": -0.44, "r²SCAN+rVV10": -0.49, "optB88-vdW": -0.41, "RPBE": -0.4, "range": "0.09 eV, 21% of their mean size (0.08 eV without RPBE)", "signs": "agree"}, "rates": {"about": "By transition-state theory, at kT/h over the highest in free energy of the top and the two sides, with no tunnelling, diffusion or count of equivalent paths. Where two fragments meet, a constant is per site, and is to be multiplied by both coverages. The adsorbate's atoms vibrate harmonically on a rigid slab, with imaginary modes and those under 50 cm⁻¹ raised to that, which understates the entropy of what is loosely bound.", "°C": [200, 300, 400], "forward": {"rev-vdW-DF2_zero_point_change_to_the_top_eV": -0.13, "rev-vdW-DF2_prefactor_over_the_top_at_300_°C_per_s": "1.3e+12", "log10_rate_constant_per_s": {"rev-vdW-DF2": [6.0, 7.1, 7.8], "r²SCAN+rVV10": [6.6, 7.6, 8.3], "optB88-vdW": [5.1, 6.3, 7.2], "RPBE": [3.8, 5.3, 6.3], "range": [2.8, 2.3, 2.0], "range_without_RPBE": [1.5, 1.3, 1.1]}}, "backward": {"rev-vdW-DF2_zero_point_change_to_the_top_eV": -0.03, "rev-vdW-DF2_prefactor_over_the_top_at_300_°C_per_s": "4.8e+12", "log10_rate_constant_per_s": {"rev-vdW-DF2": [0.8, 2.9, 4.4], "r²SCAN+rVV10": [0.9, 3.0, 4.5], "optB88-vdW": [0.2, 2.4, 4.0], "RPBE": [-1.0, 1.4, 3.1], "range": [1.9, 1.6, 1.4], "range_without_RPBE": [0.7, 0.6, 0.5]}}}, "in_rev-vdW-DF2": {"apart": {"CH3C(O)CC(CH)O*": "C to 2 Ir (×2); O to 1 Ir (×2)", "CH2C(O)CC(CH)O*": "C to 2 Ir (×2); C to 1 Ir; O to 1 Ir", "H*": "H to 2 Ir"}, "along_the_path": {"before": {"eV_against_the_top_on_the_structures_mesh": -0.35, "parting_C7–H10_Å": 1.1, "bonded": "C to 2 Ir (×2); O to 1 Ir (×2)"}, "top": {"eV_against_the_top_on_the_structures_mesh": 0.0, "parting_C7–H10_Å": 1.37, "bonded": "C to 2 Ir (×2); O to 1 Ir (×2); C to 1 Ir; H to 1 Ir"}, "after": {"eV_against_the_top_on_the_structures_mesh": -0.89, "parting_C7–H10_Å": 2.4, "bonded": "C to 2 Ir (×2); O to 1 Ir (×2); C to 1 Ir; H to 2 Ir"}}, "at_the_top": {"bonds_to_the_slab_Å": {"C1–Ir(s)": [2.05, 2.11], "O4–Ir(s)": [2.17], "C5–Ir(s)": [2.04, 2.15], "C7–Ir(s)": [2.41], "H10–Ir(s)": [1.71], "O11–Ir(s)": [2.18]}, "own_bonds_Å": {"C1–C3": 1.47, "C3–O4": 1.29, "C3–C5": 1.48, "C5–C6": 1.48, "C6–C7": 1.48, "C7–H10": 1.37, "C6–O11": 1.27}, "bader_charge_e": -0.88, "bader_charges_e": {"C1": -0.24, "C3": 0.74, "O4": -1.04, "C5": -0.25, "C6": 0.81, "C7": -0.11, "O11": -1.05}, "work_function_eV": {"clean": 5.53, "with_it": 4.96}, "d_band_centre_of_the_bonded_atoms_when_clean_eV": -2.1, "largest_move_of_a_slab_atom_Å": 0.15, "wavenumbers_cm-1": "556i 138 151 238 260 286 298 330 348 401 433 454 484 585 621 681 715 816 848 925 934 1047 1116 1127 1169 1234 1282 1376 1394 1800 2962 2987 3069", "structure_Å": "C1 0.00 0.00 0.77; H2 0.87 -0.20 1.42; C3 -0.58 1.34 1.00; O4 0.22 2.29 1.36; C5 -2.01 1.58 0.76; C6 -2.67 2.76 1.36; C7 -3.96 2.61 2.06; H8 -4.09 1.67 2.60; H9 -4.14 3.48 2.71; H10 -5.14 2.98 1.45; O11 -2.15 3.93 1.28; Ir(s) 0.49 0.21 -1.27; Ir(s) -1.03 -1.58 -0.01; Ir(s) 0.83 2.85 -0.64; Ir(s) -1.69 1.96 -1.33; Ir(s) -3.17 0.09 -0.02; Ir(s) -5.20 1.94 0.10; Ir(s) -1.36 4.55 -0.65"}}, "run_times": ["a search for a fragment's poses with the learned potential PET-MAD (83 atoms): 1,118 s on 16 vCPUs (Intel Xeon).", "a search for a step's saddles with the learned potential PET-MAD (83 atoms): 596 s on 16 vCPUs (AMD EPYC).", "rev-vdW-DF2 search for a saddle and its ends in our DFT code, with the learned potential PET-MAD choosing the steps, 2 runs (83 atoms): 956 to 2,393 s each on 16 vCPUs (AMD EPYC, Intel Xeon).", "rev-vdW-DF2 relaxation of a slab in our DFT code (72 atoms): 37 s on 16 vCPUs (AMD EPYC).", "rev-vdW-DF2 single point on a slab in our DFT code, with a search for lower electronic states, 3 runs (72 to 83 atoms): 23 to 332 s each on 16 vCPUs (AMD EPYC).", "r²SCAN+rVV10 single point on a slab in our DFT code, with a search for lower electronic states, 2 runs (72 to 83 atoms): 120 to 228 s each on 16 vCPUs (AMD EPYC).", "optB88-vdW single point on a slab in our DFT code, with a search for lower electronic states, 2 runs (72 to 83 atoms): 48 to 69 s each on 16 vCPUs (AMD EPYC).", "RPBE single point on a slab in our DFT code, with a search for lower electronic states, 2 runs (72 to 83 atoms): 37 to 92 s each on 16 vCPUs (AMD EPYC, Intel Xeon).", "searches for saddles and their ends with a learned potential, and not DFT (83 atoms): 20 s on one shared H100.", "rev-vdW-DF2 force constants of an adsorbate by finite differences in our DFT code, 2 runs (83 atoms): 1,013 to 1,920 s each on 16 vCPUs (Intel Xeon)."]}